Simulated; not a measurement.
{"formula": "Cs3Sr2UTe6", "space_group": "C2/m", "property": "lattice thermal conductivity", "of": {"temperature_K": 600}, "method": {"name": "the phonons' Boltzmann equation with three-phonon, four-phonon and isotope scattering but none by spins, and wave-like tunnelling between branches, on forces from r²SCAN+rVV10", "program": "The DFT code, phono3py 4.13 and FourPhonon 1.3, with our own scripts for the force constants", "known_error": "In our tests near 300 K, some in PBEsol, crystals that were too anharmonic for this method or had imaginary modes came out at 0.3 to 4 times the measured value."}, "notes": ["The crystal is taken as perfectly ordered, and any mixing of its elements on one kind of site, as in a solid solution, would usually lower the conductivity, and greatly if their masses differ widely.", "An element's sites are numbered in the order in which the structure lists them.", "Wavevectors q are in the reciprocal axes of the conventional cell. After ≡ comes the shortest equivalent one.", "The vibrations are calculated without spin–orbit coupling, which can shift them with such heavy atoms.", "The remaining notes are on the crystal's structure and ground state.", "A partly filled 5f shell has several states in r²SCAN, and a calculation can end in one that is up to 0.1 eV per atom above the lowest, with another gap and another ranking of the magnetic orders.", "The ground state's moments on uranium are the spins alone, without the orbital moments that spin–orbit coupling brings. The real moments on uranium, and their order, may be quite different, or they may vanish.", "With moments on an open 5f shell, the gap in r²SCAN+rVV10 was typically one to two thirds of HSE06's in our tests, both without spin–orbit coupling, which may narrow them.", "r²SCAN+rVV10 can choose the wrong magnetic order, or give one to a crystal that really has none."], "caution": "Some of these results are doubtful; see the notes after them.", "structure": {"cell": {"a": 8.166, "b": 14.097, "c": 9.206, "beta": 107.03}, "sites": [["Cs", "2a", 0, 0, 0], ["Cs", "4g", 0, 0.3224, 0], ["Sr", "4h", 0, 0.1651, 0.5], ["U", "2d", 0, 0.5, 0.5], ["Te", "4i", 0.2643, 0, 0.7006], ["Te", "8j", 0.2169, 0.3475, 0.6948]], "relaxed_in": "r²SCAN+rVV10", "starting_structure": "a calculated one from the Alexandria database"}, "values": {"conductivity_W_per_m_K": null}, "ground_state": {"method": "r²SCAN+rVV10", "program": "dft", "energy_above_hull_meV_per_atom": 6, "magnetic_order": "antiferromagnetic"}, "notes_on_the_results": {"notes": ["The conductivity isn't settled, since in displacements as large as thermal motion's at 600 K the cubic forces are 32.0% of the harmonic ones, and we trust force constants of the lattice at rest only up to 30%. Its phonons' widths are on average 4.8% of their frequencies. The fitted force constants give no imaginary phonon.", "The solution itself came to 0.62 W/(m K), as a mean over directions. That and the figures below may be far off, and count as no values. In our tests, crystals that were too anharmonic mostly came out at 0.4 to 0.9 times their measured conductivities, but CuI at 4 times. The force constants were fitted to the forces in 58 randomly displaced supercells, without the long-range forces of Born charges, which couldn't be calculated.", "By direction, the solution came to 0.66 W/(m K) along a, 0.58 along b and 0.62 along c, and its principal values are 0.58, 0.60 and 0.67. The lowest lies along b.", "The forces are those of the antiferromagnetic state that was calculated, at 0 K. Its spins then have less symmetry than the crystal, so the fit averages the force constants over their domains, and misses the harmonic forces by 1.0%. Heat that the spins carry is left out, and so is their scattering of phonons. That scattering would lower the lattice's part, above all where the spins are disordered. In our test at 300 K, MnF₂, MnO and MnTe, and NiO and Fe₂O₃ with a U, came out at 0.7 to 1.4 times their measured conductivities, but Cr₂O₃ at 3.4 times.", "The heat capacity is 0.98 MJ/(m³ K). In displacements as large as classical thermal motion's, the cubic forces are 32% of the harmonic ones. The strongest bonds set that figure, which says little of a loosely held atom. Over all the modes, most of which carry little heat, the phonons' widths are on average 4.8% of their frequencies, and would be 2.9% without four-phonon scattering. Four-phonon collisions make 17% of the scattering of those that carry the heat.", "Half of the heat is carried by phonons below 27 cm⁻¹, and nine tenths below 66, in a spectrum that reaches 158. Half is carried by free paths of over 9.2 nm, in modes that hold 1.9% of the heat capacity. Half is carried by phonons that are faster than 1.4 km/s, and half by those that live longer than 5.7 ps. These medians follow whichever modes still carry the heat, so more scattering can raise them.", "By frequency, in steps of 10 cm⁻¹ from zero, the shares of the heat are 8, 26, 25, 15, 9, 4, 5 and 3%, with 5% above 80. By branch, counted from the lowest at each wavevector, the first 6 carry 31, 22, 17, 2, 3 and 3%, and the other 30 together 21%.", "These are the 8 modes with the largest shares of the heat on this mesh of 810 wavevectors, each with its number of equivalent wavevectors, its frequency, speed and lifetime, and their joint share: branch 3 at q = (1/9, 0, 0), ×2, 12 cm⁻¹, 2.6 km/s, 44 ps, 2.4%; branch 1 at q = (0, 1/5, 1/9), ×4, 9 cm⁻¹, 1.6 km/s, 59 ps, 2.1%; branch 3 at q = (0, 0, 1/9), ×2, 12 cm⁻¹, 2.8 km/s, 32 ps, 1.8%; branch 1 at q = (1/9, 1/5, 0), ×4, 9 cm⁻¹, 1.4 km/s, 54 ps, 1.4%; branch 2 at q = (1/9, 0, −1/9), ×2, 7 cm⁻¹, 1.4 km/s, 90 ps, 1.3%; branch 3 at q = (0, 1/5, 0), ×2, 13 cm⁻¹, 2.7 km/s, 20 ps, 1.3%; branch 1 at q = (1/9, 0, 1/9), ×2, 10 cm⁻¹, 1.5 km/s, 87 ps, 1.1%; branch 1 at q = (0, 1/5, 0), ×2, 6 cm⁻¹, 1.2 km/s, 92 ps, 1.1%. The modes nearest Γ also stand for the longer waves that the mesh misses, so their shares, and those of the lowest frequencies, depend on the mesh. The four-phonon rates are sampled at random, so the lifetime and share of a mode that is scattered mostly that way can be far off.", "It would be 21% higher without four-phonon scattering, the same with one isotope of each element, and the same by relaxation times, which treat every collision as resisting the flow. Tunnelling between modes gives 22% of it, or 0.14 W/(m K), which is left out of the shares of the heat above. Our own correction for the longest sound waves, which phono3py's mesh samples poorly, gives 7% of the conductivity. In grains of 100 nm, whose walls scatter every phonon, it is 0.54 W/(m K), or 87% as much. That includes 0.14 W/(m K) of tunnelling, which was calculated again with the walls' scattering added to the modes' widths. Of the heat in those grains, tunnelling aside, half is carried below 29 cm⁻¹ and nine tenths below 70, and the lowest three branches carry 66%. With tunnelling, the conductivity within such a grain is 0.58 W/(m K) along a, 0.51 along b and 0.56 along c. Tunnelling isn't calculated again for the mean values without four-phonon scattering and with one isotope of each element, but is held at 0.14 W/(m K).", "By the fitted force constants, the lowest optical mode at Γ is 40 cm⁻¹, with 90% of its kinetic energy on Cs (87% on Cs1); and the lowest mode of the waves that double the cell, at the zone-boundary point q = (1, 0, 0) ≡ (0, 1, 0), is 23 cm⁻¹, with 42% of its kinetic energy on Cs (30% on Cs1 and 12% on Cs2), 38% on Te (19% on Te1 and 19% on Te2) and 15% on U. Under 40 cm⁻¹ the fit can be off by tens of cm⁻¹, and can hide a weak instability. A mode can be low because its atoms are heavy, so these shares needn't show which atom is held most loosely.", "At 600 K its phonons are strongly damped. Heat then also shifts their frequencies, which is left out, and can change the value by a third or more.", "A separate calculation of its harmonic spectrum, by frozen waves, found no imaginary mode at its own wavevectors."]}, "run_times": {"this_property": ["Drawing of randomly displaced supercells: 1 s on 4 vCPUs (AMD EPYC).", "r²SCAN+rVV10 single point, 62 runs (spin-polarised): from 93 s (72 atoms, 4 k-points) to 18 min (120 atoms, 2×2×2 k-mesh) on 16 vCPUs (Intel Xeon), summing to 4.3 h.", "PBEsol+U single point, 4 runs (24 atoms, spin-polarised): from 75 s (12 k-points) to 4.9 min (64 k-points) on 16 vCPUs (Intel Xeon), summing to 13 min.", "PBEsol+U single point, 2 runs (24 atoms, 8 k-points, spin-polarised, light settings): 2.5 to 2.9 min each on 4 vCPUs (Intel Xeon).", "PBEsol+U search for the lowest filling of the orbitals, 2 runs (24 atoms, 4 k-points, spin-polarised, light settings): 47 to 84 s each on 4 vCPUs (Intel Xeon).", "PBEsol+U relaxation, with its SCF unconverged (24 atoms, 24 k-points, spin-polarised): 3.9 min on 16 vCPUs (Intel Xeon).", "PBEsol+U relaxation, 2 runs (24 atoms, spin-polarised): 7.7 min (48 k-points, 2 steps) and 26 min (24 k-points, 7 steps) on 16 vCPUs (Intel Xeon).", "PBEsol+U single point with band energies, 4 runs (24 atoms, 48 k-points, spin-polarised): from 1.7 min (bands at 15 k-points) to 5.0 min (bands at 109 k-points) on 16 vCPUs (Intel Xeon), summing to 13 min.", "phono3py and FourPhonon, phonon Boltzmann transport with three-phonon scattering and randomly sampled four-phonon processes, after a fit of force constants to given forces (12 atoms, 810 three-phonon q-points): 7.5 min on 16 vCPUs (AMD EPYC).", "Together these used 89 vCPU-hours."]}}